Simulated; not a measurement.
{"formula": "Ba2NbVO6", "space_group": "I4/mmm", "property": "magnetic ordering temperature, exchange couplings and magnons", "method": {"name": "r²SCAN linear response, with a classical Monte Carlo", "program": "The DFT code and UppASD 6.0.2", "known_error": "On insulators it came within a fifth of the measured ordering temperature for 10 of 16 in our first test, but within a quarter for only 3 of 11 in a second, where it gave 0.5 to 5 times the measured one."}, "notes": ["The spins are turned slightly, with all the electrons free to relax, and the energy is mapped on E = −Σ J e·e over pairs of unit vectors, so a positive J favours parallel spins.", "The response is on a k-mesh of 432 points, with 212 empty bands and a smearing of 0.1 eV.", "The response leaves out the U with which the crystal was relaxed.", "The Curie–Weiss temperature is much rougher than an ordering temperature, and can have the wrong sign where couplings compete.", "The remaining notes are on the crystal's structure and ground state.", "In our tests on oxides, the gap in r²SCAN with a U missed measured ones by 0.5 eV on average, and was about as often too wide as too narrow.", "r²SCAN+U can choose the wrong magnetic order, or give one to a crystal that really has none."], "caution": "Some of these results are doubtful; see the notes after them.", "structure": {"cell": {"a": 5.687, "c": 8.216}, "sites": [["Ba", "4d", 0, 0.5, 0.25], ["Nb", "2a", 0, 0, 0], ["V", "2b", 0, 0, 0.5], ["O", "4e", 0, 0, 0.2429], ["O", "8h", 0.2498, 0.2498, 0]], "relaxed_in": "r²SCAN+U (U = 1 eV on V)", "starting_structure": "a calculated one from the Materials Project"}, "values": {"neel_temperature_K": null}, "ground_state": {"method": "r²SCAN+U", "program": "dft", "energy_above_hull_meV_per_atom": 0, "magnetic_order": "antiferromagnetic"}, "notes_on_the_results": {"notes": ["Since this calculation closes the gap, none of the figures below is given as a value.", "In this calculation it is a metal, although the ground state has a gap, so what follows are a metal's couplings and may be far from the insulator's. Its spins are V 1.91 μB, with what they induce around them.", "The chief couplings in meV, each with the first atom's number of such neighbours and how their spins lie: V–V +1.46 (4 at 5.69 Å, parallel), −5.81 (8 at 5.75 Å, opposed), −0.59 (4 at 8.04 Å, parallel), −1.53 (2 at 8.22 Å, parallel).", "All of one atom's couplings add up to: V +47.4 meV. In such a sum each counts as positive where it favours this order. The model fades them out between 7 and 14 Å, and each sum is of the faded ones, though the chief couplings are given whole. In the model, parallel spins lie 46 meV per spin above this order, with the structure held.", "In the model this order is stable against every small turn, so no spiral, canting or other order lies lower.", "In a classical Monte Carlo (UppASD) it orders at 139 K, against 183 K in mean field. The Curie–Weiss temperature is −173 K.", "Magnons, by UppASD's linear spin-wave theory without anisotropy: their band is 60 meV wide, and long waves travel at 26 km/s. The higher magnons would be broadened by the electrons' spin flips.", "The remaining notes are on the crystal's structure and ground state.", "The lowest calculated mixture of competing phases rests on the fitted energy of V, with which that metal's compounds are usually off by 0.1 eV for each of its atoms, and seldom by over 0.3. Alloys and other metal-rich compounds of V are left out in r²SCAN+U, and one of them might lower the mixture."]}, "run_times": {"this_property": ["r²SCAN single point (20 atoms, 64 k-points, spin-polarised, light settings): 26 s on 4 vCPUs (AMD EPYC).", "r²SCAN single point with exchange couplings (20 atoms, 432 k-points, spin-polarised): 39 min on 16 vCPUs (Intel Xeon).", "UppASD, classical Heisenberg Monte Carlo temperature scan with the model's ground state and spin waves (2 spins and 78 couplings per cell, supercells of some thousands of spins): 19 s on 16 vCPUs (Intel Xeon).", "Together these used 11 vCPU-hours."]}}